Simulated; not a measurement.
{"formula": "Ba5Ca4", "space_group": "I4/mmm", "property": "magnetic ground state among collinear orders", "method": {"name": "r²SCAN", "program": "dft", "known_error": "On metals with no moment on V to Ni or in an f shell in our tests, it told rightly whether a magnet has a net moment or is an antiferromagnet in 4 of 7, gave moments to 7 of 18 that have no magnetic order, and made weak magnets' moments several times too large. Its competing phases and elements may have used any of our builds. Put on one zero, their energies agreed within 0.13 meV per atom in nine of ten, but about one magnetic run in fifty ended in another state."}, "notes": ["The moments are spins alone, and a site's is that within a sphere whose radius is about 0.4 of its atom's shortest bond.", "A label such as Ba2 counts that element's sites, in the structure's order.", "The polarisation is averaged over about 0.1 eV."], "caution": "Some of these results are doubtful; see the notes after them.", "structure": {"cell": {"a": 14.035, "c": 5.05}, "sites": [["Ba", "2a", 0, 0, 0], ["Ba", "8h", 0.3313, 0.3313, 0], ["Ca", "8i", 0.3489, 0, 0]], "relaxed_in": "r²SCAN", "starting_structure": "a calculated one from the Alexandria database"}, "values": {"magnetic_order": "ferromagnetic", "kind_of_order_is_decided_in_this_method": true, "net_moment_μB_per_formula_unit": 0.58, "magnetisation_T": 0.014, "site_moments_μB": {"Ba2": 0.04, "Ca": 0.04}, "spin_polarisation_at_fermi_level_percent": 1, "list_of_orders": [{"order": "parallel spins", "energy_meV_per_magnetic_atom": 0}, {"order": "no moments", "energy_meV_per_magnetic_atom": 19.7}]}, "ground_state": {"method": "r²SCAN", "program": "dft", "energy_above_hull_meV_per_atom": 26}, "notes_on_the_results": {"notes": ["By their coarse meshes of k-points, the list's energies can be several meV off.", "Another structure of this formula, one from Alexandria in space group I4/mmm too but with its atoms arranged differently, lies 6 meV per atom below the crystal.", "DFT often gives a metal weak moments that the real one lacks, so this one's may not be real.", "This is the lowest state found from seven collinear starts. The list's distances and energies, per magnetic atom, are from rougher runs with fewer k-points, on the structure relaxed from parallel spins. With the two compared states relaxed and with the full k-points, the best other state lies 15.7 meV per magnetic atom higher. The atoms that count as magnetic here are 4/5 of the Ba and all of the Ca."]}}